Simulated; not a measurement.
{"formula": "C3H5N2NaO4S", "space_group": "P2_1/c", "property": "relaxed structure and formation energy", "method": {"name": "r²SCAN+rVV10", "program": "dft", "known_error": "On molecular and organic crystals with hydrogen in our tests, none with a Hubbard U, it put 14 formation energies 0.1 eV per atom below their measured enthalpies, and made volumes 5% too small, on average. Its competing phases and elements may have used any of our builds. Put on one zero, their energies agreed within 0.13 meV per atom in nine of ten, but about one magnetic run in fifty ended in another state."}, "notes": ["The hull is built from a list of measured and predicted phases of these elements, in the same method. Most of those were relaxed by a learned potential and then loosely by DFT, which in a few left the potential's cell as it was.", "The formation energy leaves out zero-point energy, which matters with so much hydrogen, and in our tests those of compounds rich in N–H bonds lay 0.06 to 0.19 eV per atom below their measured enthalpies.", "An organic compound can lie far above the hull and still keep, since its bonds change only over high barriers.", "The groups are judged by their atoms' distances, and leave out bonds to metals.", "A label such as C1 counts that element's sites, in the structure's order.", "The formation energy is relative to bcc Na, graphite, O₂ molecules, N₂ molecules, H₂ molecules and orthorhombic S₈.", "Our list of phases has no other structure of this formula, so none was compared.", "The gap in r²SCAN+rVV10 is typically 20 to 30% too narrow, by our tests."], "values": {"formation_energy_eV_per_atom": -0.722, "energy_above_hull_meV_per_atom": 185, "cohesive_energy_eV_per_atom": 4.47, "band_gap_eV": 5.26, "gap_is_direct": false, "least_direct_gap_eV": 5.29, "density_g_per_cm3": 1.96, "volume_Å3_per_atom": 9.97, "magnetic_order": "none", "covalent_groups_of_non_metals_per_formula_unit": {"C3H3N2O3S": 1, "H2O": 1}, "dimensions_of_bonding": 2, "is_polar": false, "nearest_neighbours_Å": {"O–H": 0.97, "N–H": 1.03, "C–H": 1.08, "C–N": 1.33, "C–C": 1.38, "O–S": 1.46, "Na–O": 2.31}, "neighbours": {"Na": "6 O at 2.31 to 2.51 Å [NaO₆ octahedron, angles 80 to 102°]", "C1": "2 C at 1.38 and 1.40 Å (105° apart) and 1 S at 1.74 Å", "C2 and C3": "1 H at 1.08 Å, 1 N at 1.33 to 1.34 Å and 1 C at 1.38 to 1.40 Å (N–C–C 106 to 111°)", "O1": "1 S at 1.46 Å and 2 Na at 2.31 and 2.33 Å", "O2 and O4": "1 S at 1.46 to 1.47 Å and 1 Na at 2.34 to 2.37 Å", "O3": "2 H at 0.97 and 0.98 Å (105° apart) and 2 Na at 2.41 and 2.51 Å (Na–O–Na 89°)", "N1": "1 H at 1.03 Å, 1 C at 1.34 Å and 1 N at 1.35 Å (C–N–N 113°)", "N2": "1 C at 1.33 Å and 1 N at 1.35 Å (C–N–N 105°)", "H1": "1 O at 0.97 Å, facing 1 O at 2.06 Å (O–H···O 155°)", "H2": "1 O at 0.98 Å, facing 1 N at 1.93 Å (O–H···N 162°)", "H3": "1 N at 1.03 Å, facing 1 O at 1.76 Å (N–H···O 166°)", "H4 and H5": "1 C at 1.08 Å", "S": "3 O (2 at 1.46 and 1 at 1.47 Å) and 1 C at 1.74 Å"}, "shortest_distances_of_other_pairs_Å": {"Na–Na": 3.46}, "lowest_mixture_of_other_formulas": [{"formula": "(NH4)2SO4", "space_group": "Pna2_1", "share_of_atoms": 0.301, "formation_energy_eV_per_atom": -0.92, "structure_is_from": "the Materials Project"}, {"formula": "NH4CH2O2N", "space_group": "Ibam", "share_of_atoms": 0.245, "formation_energy_eV_per_atom": -0.731, "structure_is_from": "the Materials Project"}, {"formula": "Na2SO4", "space_group": "Fddd", "share_of_atoms": 0.219, "formation_energy_eV_per_atom": -2.009, "structure_is_from": "the Materials Project"}, {"formula": "C", "share_of_atoms": 0.165}, {"formula": "N2", "space_group": "P4_2/mnm", "share_of_atoms": 0.036, "formation_energy_eV_per_atom": -0.047, "structure_is_from": "the Materials Project"}, {"formula": "(NH4)2S5", "space_group": "P2_1/c", "share_of_atoms": 0.034, "formation_energy_eV_per_atom": -0.3, "structure_is_from": "the Materials Project"}], "energy_above_that_mixture_meV_per_atom": 185}, "measured": ["Measured at 298 K: a = 10.364 Å, b = 7.133 Å, c = 10.111 Å and β = 115.70° (Fernando et al., CrystEngComm, 2011; COD 7207138). The relaxed volume is 5.3% smaller. In the measured cell, the relaxed fractional coordinates put every atom but H within 0.15 Å of its measured place, and every H within 0.33 Å. A measured place of H is often rough, above all where it was found with X-rays, which hardly see H and put it too near the atom that it is bonded to.", "Measured: volume 10.52 Å³/atom (298 K, diffraction)."], "structure": {"cell": {"a": 10.268, "b": 6.893, "c": 10.064, "beta": 116.43}, "sites": [["Na", "4e", 0.0058, 0.0168, 0.2644], ["C", "4e", 0.3527, 0.7038, 0.5949], ["C", "4e", 0.4107, 0.7156, 0.0045], ["C", "4e", 0.466, 0.6005, 0.7027], ["O", "4e", 0.0832, 0.7481, 0.9219], ["O", "4e", 0.1528, 0.5483, 0.643], ["O", "4e", 0.1584, 0.2266, 0.9183], ["O", "4e", 0.176, 0.6013, 0.1656], ["N", "4e", 0.4193, 0.125, 0.8251], ["N", "4e", 0.4498, 0.2356, 0.946], ["H", "4e", 0.1517, 0.1721, 1.0041], ["H", "4e", 0.2627, 0.2403, 0.9484], ["H", "4e", 0.3207, 0.0565, 0.7706], ["H", "4e", 0.3556, 0.6254, 0.9079], ["H", "4e", 0.4714, 0.512, 0.793], ["S", "4e", 0.178, 0.7274, 0.58]], "relaxed_in": "r²SCAN+rVV10", "before_relaxation": {"source": "a measured one from the Crystallography Open Database", "space_group": "P2_1/c", "cell": {"a": 10.364, "b": 7.133, "c": 10.111, "beta": 115.7}, "sites": [["Na", "4e", 0.0024, 0.0131, 0.2623], ["C", "4e", 0.3506, 0.703, 0.5924], ["C", "4e", 0.4147, 0.7086, 0.0126], ["C", "4e", 0.4552, 0.5902, 0.6901], ["O", "4e", 0.0836, 0.7484, 0.9248], ["O", "4e", 0.1528, 0.5639, 0.6461], ["O", "4e", 0.1562, 0.2341, 0.9146], ["O", "4e", 0.1803, 0.599, 0.1619], ["N", "4e", 0.4288, 0.1145, 0.8325], ["N", "4e", 0.4492, 0.2377, 0.9406], ["H", "4e", 0.148, 0.209, 0.988], ["H", "4e", 0.245, 0.243, 0.94], ["H", "4e", 0.349, 0.0576, 0.7832], ["H", "4e", 0.3687, 0.6235, 0.9369], ["H", "4e", 0.4468, 0.5114, 0.7592], ["S", "4e", 0.1782, 0.7318, 0.5801]]}}, "notes_on_the_results": {"notes": ["DFT reaches this structure both by itself and after a learned potential has taken the relaxation's first steps. No distortion of lower symmetry was looked for, except any that an order of spins or orbitals brings, so the crystal may be unstable against one.", "Its volume ends 5% smaller than in the measured structure from which it began. The calculation leaves out thermal and zero-point expansion.", "Through its 6 O, Na shares edges with 2 Na, and corners with 4 S. Through its 3 O, S shares corners with 4 Na. That count leaves out C and N.", "The strongest bonds, judged by their lengths, form layers, and the shortest contact between those is O–H at 1.76 Å. Between atoms other than H it is O–N at 2.77 Å.", "The relaxed crystal is itself among the listed phases, and the Materials Project or the COD lists a sample in its space group.", "No moments survive from a start with parallel spins.", "The band gap is indirect, from a point near k = (0.08, 0.03, −0.33) to the zone-boundary point k = (0, 0.5, 0.5). The least direct gap lies at a point near k = (0.5, 0.4, 0). Here k is in the reciprocal axes of the conventional cell."]}, "run_times": {"relaxation_and_ground_state": ["The learned potential PET-MAD, first guess at the structure, which DFT may not use (64 atoms): 30 s on 4 vCPUs (AMD EPYC).", "r²SCAN+rVV10 single point, 2 runs (64 atoms, spin-polarised): 11 s (16 k-points) and 15 s (18 k-points) on 16 vCPUs (AMD EPYC).", "r²SCAN+rVV10 relaxation, 4 runs (64 atoms): from 26 s (12 k-points, 9 steps) to 48 s (18 k-points, 14 steps) on 16 vCPUs (AMD EPYC), summing to 2.3 min.", "r²SCAN+rVV10 single point with band energies, 2 runs (64 atoms, 16 k-points): 25 s (bands at 48 k-points) and 38 s (bands at 67 k-points) on 16 vCPUs (AMD EPYC).", "Together these used 62 vCPU-minutes."]}}